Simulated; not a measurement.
{"material": "amorphous As₃₈Ge₁₃Se₄₉", "nominal_atomic_percent": {"As": 38.0, "Ge": 13.0, "Se": 49.0}, "how_its_cells_were_made": "A learned potential (a NEP) cooled 6 melts of about 100 atoms (starting temperature 1200 K) at 0.7 K/ps, under 0.3 GPa, and another, PET-MAD, annealed them. VASP, in r²SCAN+rVV10 without spin, then relaxed each glass's atoms and volume at 0 K. The melts were cooled under a load, which was chosen to bring six trial glasses near their measured densities. So fast a quench leaves more disorder than a real glass has, and the composition may really crystallise or unmix.", "cell": "Number 4 of 6. One cell's values scatter about the glass's.", "atoms_in_the_cell": {"As": 38, "Ge": 13, "Se": 49}, "structure": {"method": "A learned potential's quench, last relaxed in r²SCAN+rVV10 by our DFT code.", "cubic_cell_side_angstrom": 14.236, "positions_angstrom": {"As": [[2.12, 13.64, 11.98], [12.76, 12.61, 14.17], [9.78, 2.29, 7.66], [8.11, 0.36, 7.29], [11.33, 0.57, 6.66], [11.64, 9.71, 3.07], [2.17, 10.92, 8.61], [4.54, 4.35, 8.67], [2.1, 10.68, 6.17], [9.66, 0.36, 0.76], [9.97, 9.88, 11.68], [12.77, 9.63, 6.85], [2.15, 13.37, 8.31], [6.11, 9.22, 1.22], [6.21, 10.95, 11.44], [13.46, 8.95, 4.58], [5.19, 9.67, 3.58], [1.97, 4.83, 1.67], [0.45, 8.46, 8.08], [11.42, 7.23, 14.12], [10.37, 12.2, 0.44], [7.48, 2.78, 13.53], [6.87, 1.04, 2.46], [3.81, 13.87, 10.1], [9.61, 1.6, 10.03], [4.46, 10.15, 8.66], [7.38, 11.91, 6.53], [4.83, 12.45, 5.75], [9.97, 5.22, 0.19], [12.57, 1.59, 1.45], [3.83, 3.98, 6.21], [11.57, 3.54, 4.6], [5.7, 12.14, 3.48], [9.44, 8.86, 3.8], [8.86, 6.48, 10.81], [13.72, 12.16, 2.27], [11.9, 6.4, 11.76], [5.56, 12.24, 9.38]], "Ge": [[1.19, 5.12, 8.44], [1.65, 0.89, 1.79], [0.47, 13.34, 10.18], [13.31, 2.35, 9.02], [0.93, 6.55, 13.31], [9.26, 9.39, 6.19], [0.29, 10.3, 12.21], [8.34, 4.76, 8.81], [2.83, 8.07, 1.76], [4.78, 1.51, 1.21], [10.5, 6.86, 4.78], [5.01, 0.63, 5.92], [8.1, 6.75, 14.09]], "Se": [[0.85, 8.05, 11.47], [3.44, 13.75, 1.14], [6.25, 5.87, 8.05], [6.4, 2.04, 4.55], [12.64, 3.8, 2.39], [2.06, 11.58, 13.14], [7.57, 2.9, 10.34], [3.09, 2.72, 2.62], [1.65, 4.9, 6.12], [6.88, 6.36, 12.12], [0.3, 14.18, 3.48], [7.78, 3.12, 1.7], [4.19, 8.67, 14.15], [11.61, 12.1, 3.47], [8.69, 13.69, 9.42], [3.53, 6.14, 2.97], [8.06, 9.78, 10.29], [8.01, 12.09, 4.17], [2.8, 5.12, 13.62], [13.42, 4.98, 12.99], [11.19, 1.66, 13.67], [10.09, 11.42, 6.88], [13.51, 1.59, 6.77], [11.68, 3.98, 9.12], [12.93, 10.2, 13.99], [6.83, 6.99, 1.82], [0.56, 7.54, 1.23], [10.23, 7.39, 7.12], [14.04, 11.55, 6.15], [13.43, 6.38, 8.24], [9.48, 8.79, 13.98], [3.08, 6.17, 9.4], [2.91, 1.73, 6.16], [1.92, 8.28, 6.18], [9.51, 4.77, 4.23], [12.78, 0.51, 10.43], [6.94, 9.45, 6.63], [6.04, 1.42, 7.93], [10.14, 4.68, 11.97], [9.65, 12.14, 12.35], [12.81, 6.65, 4.26], [1.19, 3.12, 9.7], [10.64, 1.34, 4.44], [2.86, 10.02, 3.08], [7.85, 0.38, 13.4], [0.3, 1.72, 0.04], [4.54, 9.32, 10.94], [13.45, 11.29, 10.37], [5.08, 2.57, 13.34]]}}, "density": {"method": "The volume that VASP's r²SCAN+rVV10 gave after the learned potential's quench.", "known_error": "It was about 4% under the measured density in 32 chalcogenide glasses and films.", "g_per_cm3": 4.41}, "thermal_conductivity": {"method": "Calculated by the harmonic theory of Allen and Feldman, in r²SCAN+rVV10 without spin, by our plane-wave PAW DFT code. That relaxed the cell's atoms again at its volume, to 0.003 eV/Å, and found its force constants by perturbation theory, at 300 eV and Γ. They were interpolated to 4×4×4 wavevectors, with the long-ranged forces of the Born charges. A mode's diffusivity sums its couplings to the others by the heat flux, and we gave that sum's delta function a Gaussian's standard deviation of 0.41 meV, which is four spacings of the lower half of the modes. The modes have Bose–Einstein statistics, and the structure is frozen at every temperature. Anharmonicity, the long free paths of sound waves, any electrons' heat and a film's interfaces are left out.", "known_error": "It usually reads low, and it failed its check on changes. For about 35 chalcogenide glasses and films at room temperature, it gave a median of about 0.75 of the measured value, and 0.6 to 1.15 for eight in ten. Most bulk selenides read about 0.7, as did Ge₂Sb₂Te₅, the best-measured film, while one laboratory's films and two Te-rich glasses mostly read high. It followed the changes among bulk Ge–Ga–Se glasses, but among like tellurides it did worse than assuming none. Other temperatures are unchecked, and many such glasses soften or crystallise below 600 K.", "at_300_k_w_per_m_k": 0.15, "along_x_y_and_z_at_300_k_w_per_m_k": [0.169, 0.164, 0.117], "by_temperature_w_per_m_k": {"100 K": 0.134, "150 K": 0.143, "200 K": 0.147, "250 K": 0.149, "300 K": 0.15, "400 K": 0.151, "500 K": 0.151, "600 K": 0.152}}, "dielectric_response": {"method": "Perturbation theory in r²SCAN+rVV10 by our DFT code, on one shifted k-point, with the ions' part from the harmonic modes at Γ. One soft mode can dominate that part in a cell.", "known_error": "These weren't checked against measurements, and defect levels in a quenched cell's gap can inflate them. In 99 chalcogenide cells the electronic constant was a median 6% above that of a method in VASP, and the static one 9%. In this cell, the program warned that the k-points may be too few for this response.", "electronic_dielectric_constant": 9.18, "static_dielectric_constant": 13.6, "mean_born_charges_e": {"As": 0.91, "Ge": 2.34, "Se": -1.33}}, "run_times": ["r²SCAN+rVV10 relaxation, perturbation theory with a field and Allen–Feldman sums in our DFT code (100 atoms): 1,038 s on 16 vCPUs (AMD EPYC)."]}